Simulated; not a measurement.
{"formula": "KSrNpCl6", "space_group": "P-31c", "property": "orbital make-up of the electronic states", "method": {"name": "r²SCAN+U (U = 1 eV on Np), with Löwdin's projections of the states", "program": "dft", "known_error": "We haven't tested it with a U on an f shell, and without a U another choice of orbitals often changes a share by 10 to 60% of itself, and typically moves a centre by 0.1 eV, or by 0.3 for an early metal's d and 0.7 for a metal's p."}, "notes": ["The DFT code projects the states on free atoms' orbitals, made orthogonal by Löwdin's method, and our own script averages over energy, so counts and shares are approximate.", "A shell's centre is the mean energy of the middle 80% of its filled states, over all its element's atoms, and its marks are the means around their 10% and 90% points. Its count includes its share of the bonds, so a formally empty shell has one too.", "Energies are from the valence-band top, and states are counted down to −12 eV, or −17 for K 3p, Np 6d and Cl 3p. A shell may have gaps between its marks, so its centre is a mean and needn't be a level. Weight in a distant band can pull a mark far out, and the centre too.", "The U lowers the filled states of the shell that it acts on and raises the empty ones, so these figures depend on its size.", "In reality the 5f states of Np are much changed by spin–orbit coupling and by correlation, which are left out, so their figures are only a rough guide.", "The shares of the highest filled and the lowest empty state are means over any states that are degenerate with them. Those within 0.3 eV can differ, since a flatter band nearby can outweigh that state.", "The rest of the states lies in shells that aren't named, such as most elements' outer s, or in no orbital, as between the atoms. Most metals' empty p shells aren't projected on, so their neighbours' counts and shares take in part of that weight.", "The empty d shell of Sr is projected on for the shares, and not for the counts.", "The d shells of Sr and Np are wide enough to take in part of the neighbours' states, so their weight in the filled states can be too high.", "The remaining notes are on the crystal's structure and ground state.", "The ground state's moments on neptunium are the spins alone, without the orbital moments that spin–orbit coupling brings. The real moments on neptunium, and their order, may be quite different, or they may vanish.", "With spin–orbit coupling a gap in r²SCAN+U is usually too narrow, so it needn't be nearer the real one than the gap without.", "r²SCAN+U can choose the wrong magnetic order, or give one to a crystal that really has none."], "caution": "The crystal's structure or ground state is in some doubt; see the notes after the results.", "structure": {"cell": {"a": 7.483, "c": 12.737}, "sites": [["K", "2b", 0, 0, 0], ["Sr", "2c", "1/3", "2/3", 0.25], ["Np", "2d", "2/3", "1/3", 0.25], ["Cl", "12i", 0.0131, 0.365, 0.633]], "relaxed_in": "r²SCAN+U (U = 1 eV on Np)", "starting_structure": "a calculated one from the Alexandria database"}, "values": {"filled_shells": {"K 3p": {"electrons_per_atom": 6.0, "centre_eV": -13.07, "lower_mark_eV": -13.1, "upper_mark_eV": -13.0}, "Np 6d": {"electrons_per_atom": 1.6, "centre_eV": null, "lower_mark_eV": null, "upper_mark_eV": -3.0}, "Np 5f": {"electrons_per_atom": 4.2, "centre_eV": -0.21, "lower_mark_eV": -1.9, "upper_mark_eV": 0.0}, "Cl 3p": {"electrons_per_atom": 5.6, "centre_eV": -3.0, "lower_mark_eV": -3.8, "upper_mark_eV": -2.4}}, "shares_within_0.3_eV_of_the_valence_band_top_percent": {"Np 5f": 91, "Cl 3p": 8, "the rest": 1}, "shares_within_0.3_eV_of_the_conduction_band_bottom_percent": {"Np 5f": 96, "Cl 3p": 2, "the rest": 1}, "shares_of_the_highest_filled_state_percent": {"Np 5f": 85, "Cl 3p": 14, "the rest": 1}, "shares_of_the_lowest_empty_state_percent": {"Np 5f": 97, "Cl 3p": 1, "Sr 4d": 1, "the rest": 1}, "other_spins_edge_below_the_valence_band_top_eV": 2.2, "other_spins_edge_above_the_conduction_band_bottom_eV": 0.84, "top_and_bottom_have_opposite_spins": false}, "ground_state": {"method": "r²SCAN+U", "program": "dft", "energy_above_hull_meV_per_atom": 63, "magnetic_order": "ferromagnetic", "kind_of_order_is_decided_in_this_method": false}, "notes_on_the_results": {"notes": ["Part of Np 6d lies far down, among the s bands, which pull its lower mark down to −15.1 eV, and can pull its centre too, which comes out at −5.38 eV, so neither is given as a value.", "The highest energy at which K 3p holds most of the states is −13.02 eV, and the next band begins 8.85 eV above that.", "The remaining notes are on the crystal's structure and ground state.", "The magnetic order is undecided, since the lowest states are too close to rank with confidence. The spins lie 7.5 Å or more apart and hardly couple, so they would be paramagnetic at all but the lowest temperatures.", "The electrons with a U may settle in several states, and this is the lowest that a search found in this cell."]}, "run_times": {"this_property": ["r²SCAN+U single point with density of states, 2 runs (18 atoms, 48 k-points, 405-point k-mesh for the density of states, spin-polarised): 98 s to 1.7 min each on 16 vCPUs (Intel Xeon).", "Of these, the runs added for the analysis of the shells (methods run: r²SCAN+U) used 27 vCPU-minutes.", "Of these, the runs added for the analysis of the band edges (methods run: r²SCAN+U) used 26 vCPU-minutes.", "A calculation may also rest on runs that weren't added for it."]}}